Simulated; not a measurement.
{"formula": "PtC10N2H8Cl4", "space_group": "P-1", "property": "band gap", "method": {"name": "HSE06, without phonons or spin–orbit coupling, but for the values that name the coupling", "program": "dft", "known_error": ""}, "notes": ["If this gap lies between the filled and the empty d levels of Pt, excitations within that shell can absorb light far below it.", "The change that spin–orbit coupling makes to the gap is from HSE06 made self-consistent with it.", "Coordinates of k are in the reciprocal axes of the conventional cell."], "values": {"band_gap_eV": 3.66, "gap_type": "indirect, but nearly direct", "valence_top_at": "zone-boundary point k = (0, 0.5, 0)", "conduction_bottom_at": "zone-boundary point k = (0, 0.5, 0.5)", "least_direct_gap_eV": 3.67, "least_direct_gap_at": "zone-boundary point k = (0, 0.5, 0.5)", "band_gap_with_spin_orbit_eV": 3.43, "gap_type_with_spin_orbit": "direct, or nearly so", "least_direct_gap_with_spin_orbit_eV": 3.43}, "structure": {"cell": {"a": 5.307, "b": 6.919, "c": 9.324, "alpha": 74.9, "beta": 85.07, "gamma": 83.18}, "sites": [["N", "2i", 0.2635, 0.9063, 0.8579], ["H", "2i", 0.0804, 0.6552, 0.865], ["H", "2i", 0.204, 0.9533, 0.3433], ["H", "2i", 0.3783, 0.5402, 0.6784], ["H", "2i", 0.4752, 0.1454, 0.8396], ["Pt", "1a", 0, 0, 0], ["C", "2i", 0.2391, 0.7386, 0.8147], ["C", "2i", 0.3601, 0.0436, 0.301], ["C", "2i", 0.3912, 0.2129, 0.3483], ["C", "2i", 0.407, 0.6745, 0.7111], ["C", "2i", 0.4619, 0.012, 0.802], ["Cl", "2i", 0.0611, 0.6908, 0.168], ["Cl", "2i", 0.1828, 0.2821, 0.4823]], "relaxed_in": "r²SCAN+rVV10", "starting_structure": "a measured one from the Crystallography Open Database"}, "ground_state": {"method": "r²SCAN+rVV10", "program": "dft", "energy_above_hull_meV_per_atom": 276, "band_gap_eV": 2.63, "band_gap_with_spin_orbit_eV": 2.43, "magnetic_order": "none"}, "run_times": {"this_property": ["HSE06 single point with band energies, 2 runs (25 atoms): 16 s (18 k-points, bands at 2 k-points) and 20 s (32 k-points, bands at 4 k-points) on 16 vCPUs (Intel Xeon).", "HSE06+SOC single point with band energies (25 atoms, 18 k-points, bands at 2 k-points): 2.4 min on 16 vCPUs (Intel Xeon).", "Together these used 48 vCPU-minutes."]}}